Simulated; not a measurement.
{"formula": "Cs2CdZnSb2", "space_group": "Ibam", "property": "orbital make-up of the electronic states", "method": {"name": "r²SCAN+rVV10, with Löwdin's projections of the states", "program": "our DFT code", "known_error": "In our tests on 61 crystals, our DFT code and VASP agreed within 0.05 eV on a centre and 1 point on a share nine times in ten, but another choice of orbitals often changes a share by 10 to 60% of itself, and typically moves a centre by 0.1 eV, or by 0.3 for an early metal's d and 0.7 for a metal's p."}, "notes": ["Our DFT code projects the states on free atoms' orbitals, made orthogonal by Löwdin's method, and our own script averages over energy, so counts and shares are approximate.", "A shell's centre is the mean energy of the middle 80% of its filled states, over all its element's atoms, and its marks are the means around their 10% and 90% points. Its count includes its share of the bonds, so a formally empty shell has one too.", "In our tests against measurement (in arXiv:1505.05245 and arXiv:2007.11150), r²SCAN put the d states of Zn and Cd 1.6 to 3.2 eV too high.", "Energies are from the Fermi level, and states are counted down to −17 eV. A shell may have gaps between its marks, so its centre is a mean and needn't be a level. Weight in a distant band can pull a mark far out, and the centre too.", "Densities of states are of both spins, and are converged to about 5%, except beside narrow peaks and in dips. Those at the Fermi level are averaged over about 0.1 eV, so beside a steep edge they take in its tail.", "The empty d shell of Cs isn't projected on, though those of Ca, Sr and Ba are. So the other atoms' figures take in part of that weight, and can read up to about a fifth higher than they would beside one of those three.", "The rest of the states lies in shells that aren't named, such as most elements' outer s, or in no orbital, as between the atoms. Most metals' empty p shells aren't projected on, so their neighbours' counts and shares take in part of that weight.", "These states are calculated without spin–orbit coupling, which would split Cs 5p and Sb 5p."], "caution": "The crystal's structure or ground state is in some doubt; see the notes after the results.", "structure": {"cell": {"a": 6.823, "b": 17.633, "c": 6.802}, "sites": [["Cs", "8j", 0.2404, 0.1753, 0], ["Cd", "4a", 0, 0, 0.25], ["Zn", "4b", 0.5, 0, 0.25], ["Sb", "8j", 0.231, 0.4107, 0]], "relaxed_in": "r²SCAN+rVV10", "starting_structure": "a calculated one from the Alexandria database"}, "values": {"filled_shells": {"Cs 5p": {"electrons_per_atom": 6.0, "centre_eV": -9.81, "lower_mark_eV": -10.4, "upper_mark_eV": -9.1}, "Cd 4d": {"electrons_per_atom": 10.0, "centre_eV": -8.96, "lower_mark_eV": -9.5, "upper_mark_eV": -8.4}, "Zn 3d": {"electrons_per_atom": 10.0, "centre_eV": -7.1, "lower_mark_eV": -7.3, "upper_mark_eV": -6.9}, "Sb 5s": {"electrons_per_atom": 1.8, "centre_eV": -8.83, "lower_mark_eV": -10.5, "upper_mark_eV": -5.2}, "Sb 5p": {"electrons_per_atom": 4.6, "centre_eV": -1.88, "lower_mark_eV": -4.7, "upper_mark_eV": -0.6}}, "states_at_the_fermi_level_per_eV_per_atom": 0.12, "mean_states_per_eV_per_atom_in_ranges_from_the_fermi_level": {"−1.5 to 0 eV": 0.58, "−0.3 to 0 eV": 0.17, "0 to 0.3 eV": 0.055, "0 to 1.5 eV": 0.087}, "shares_at_the_fermi_level_percent": {"Sb 5p": 77, "Zn 3d": 1, "Cd 4d": 1, "the rest": 21}, "states_at_the_fermi_level_per_eV_per_atom_of_its_element": {"Cd 4d": 0.007, "Zn 3d": 0.007, "Sb 5s": 0.001, "Sb 5p": 0.27}}, "ground_state": {"method": "r²SCAN+rVV10", "program": "our DFT code", "energy_above_hull_meV_per_atom": 27, "magnetic_order": "none"}, "notes_on_the_results": {"notes": ["Within 1.5 eV of the Fermi level the density of states, per eV and atom and averaged over about 0.1 eV, is highest (0.95) at −1.35 eV. It stays above half of that from −1.83 to −0.43 eV, which reaches beyond those 1.5 eV. Within 1.5 eV of the Fermi level it is lowest (0.040) at +0.40 eV.", "The remaining notes are on the crystal's structure and ground state.", "The ground state's bands, in r²SCAN+rVV10, touch or overlap only slightly, and that functional can close a real gap.", "Spin–orbit coupling takes the ground state's density of states at the Fermi level from 0.12 to 0.08 per eV per atom."]}, "run_times": {"this_property": ["Our DFT code, r²SCAN+rVV10 single point with density of states (12 atoms, 6×6×6 k-mesh, 11×11×11 k-mesh for the density of states): 84 s on 16 vCPUs (Intel Xeon)."]}}